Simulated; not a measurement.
{"reaction": "Rh(iPr-amd)3 → Rh(iPr-amd)2 + iPr-amd", "what": "Loss of iPr-amd from tris(N,N'-diisopropylacetamidinato)rhodium as a radical, in the gas", "ligands": {"iPr-amd": "N,N'-diisopropylacetamidinato"}, "about": "Each species is calculated as one uncharged molecule in vacuum, in its lowest form found, whatever its form in a real solid, liquid or vapour. Molecules are chosen to fill series, and some have never been made.", "series": ["Loss of iPr-amd from M(iPr-amd)3 as a radical, in the gas", "Loss of X from RhX3 as a radical, in the gas"], "method": {"program": "The DFT code, in Gaussian basis sets, with all electrons and scalar relativity (X2C).", "structures": "Shapes, conformers and spins were searched with the learned potential OrbMol-v2. The lowest few of each spin were then relaxed in PBE0-D3(BJ), which also gave the harmonic vibrations. That used x2c-TZVPPall on C and H, and the energies' basis on other atoms.", "energies": "Single points on those structures, each with a search for lower electronic states, in x2c-TZVPPall (quadruple zeta from K on) with added diffuse functions, and with no counterpoise correction. Open shells are unrestricted, and so is a singlet where that lowers it. Each species has the spin that is lowest in ωB97M-V, which is the main method. ωB97M(2) is a double hybrid. Its second-order term can fail badly for a partly filled d shell, above all in the first row.", "thermal_terms": "An ideal gas at 1 bar, of rigid rotors with PBE0-D3(BJ)'s unscaled harmonic vibrations. The entropy of modes under about 100 cm⁻¹ is damped by Grimme's formula. Only one conformer counts, so entropies and free energies of floppy molecules are rough. All the methods share these terms, and the spin–orbit shift.", "charges_and_bond_orders": "Intrinsic charges and spin populations come from the DFT code's own form of intrinsic atomic orbitals, and bond orders are Wiberg–Mayer indices in similar orbitals.", "spin_orbit_coupling": "Its shift is that of self-consistent two-component PBE0, in a triple-zeta basis with spin–orbit core potentials on heavy atoms. A light degenerate radical has its first-order lowering instead, and a free F, Cl or Br atom has its hydride's shift plus that lowering (an atom's from the DFT code's built-in PBE atom)."}, "check_against_measurements": "This reaction counts as unchecked, as the check had too few cases like it. On 30 measured transition metals' bond enthalpies (nearly all to F, Cl or methyl, and none of them to Zr or Hf), ωB97M-V is off by a mean of 18 kJ/mol (4.8%), and passes the marks that were set beforehand.", "check_of_the_search": "Of 139 random reactions that were searched again, with 2.5 times the effort and other random starts, 0 of 263 species and 2 of 32 saddles came out over 4 kJ/mol lower. The largest fall in a barrier was 41 kJ/mol (13%). The reaction enthalpies moved by a mean of 0.1 kJ/mol (0.04%). That leaves out 1 whose repeat hadn't ended.", "products_less_reactants": {"enthalpy_at_298_K_kJ_per_mol": {"ωB97M-V": 279.0, "PBE0-D3(BJ)": 259.2, "r²SCAN-D4": 258.6, "ωB97M(2)": 292.9}, "agreement": "The 4 values agree on its sign. They span 34 kJ/mol, or 12% of ωB97M-V's.", "its_parts_kJ_per_mol": {"ωB97M-V electronic energy": 292.8, "spin–orbit shift": -1.4, "PBE0-D3(BJ) zero-point energy": -14.7, "heating to 298 K": 2.3}, "PBE0-D3(BJ)_entropy_at_298_K_J_per_mol_K": 275, "ωB97M-V_Gibbs_energy_at_1_bar_kJ_per_mol": {"298 K": 197, "500 K": 141, "700 K": 85}, "D3(BJ)_dispersion's_part_of_PBE0's_value_kJ_per_mol": 86.2}, "the_broken_bond_in_PBE0-D3(BJ)": {"ligand": "iPr-amd", "binds": "by 2 of its 2 possible donor atoms", "distances_Å": {"Rh–N": [2.066, 2.078]}, "sum_of_those_bonds'_orders": 0.89, "ligand's_intrinsic_charge_e": -0.33, "ligand's_Bader_charge_e": -0.4, "electronic_energy_to_part_the_unrelaxed_fragments_kJ_per_mol": 426, "their_relaxation_afterwards_kJ_per_mol": {"the rest": -115, "the ligand": -38}}, "ceilings_on_the_rate": {"method": "A rough ceiling, as no path was searched: the equilibrium constant, times the rate at which the two products would rejoin if every collision of hard spheres 5 Å across did so, and at most kT/h. A barrier to rejoining, a change of spin or the need to line up makes the real rate lower, perhaps by powers of ten. It's the forward rate alone, in the high-pressure limit, so a small molecule at a reactor's pressure can be far slower, and a surface far faster. The rates aren't checked against measurements, and an error of 10 kJ/mol changes one 8-fold at 300 °C. The methods share their entropies, whose error can be tenfold too, and isn't in the spread.", "200 °C": {"log10_of_the_rate_per_s": {"ωB97M-V": -6.8, "PBE0-D3(BJ)": -4.6, "r²SCAN-D4": -4.5, "ωB97M(2)": -8.3}, "spread_across_methods_in_powers_of_ten": 3.8, "in_ωB97M-V": {"set_by": "the products' parting", "ΔH_kJ_per_mol": 278, "log10_of_the_prefactor_of_exp(−ΔH/RT)_per_s": 23.9}}, "300 °C": {"log10_of_the_rate_per_s": {"ωB97M-V": -1.4, "PBE0-D3(BJ)": 0.4, "r²SCAN-D4": 0.4, "ωB97M(2)": -2.7}, "spread_across_methods_in_powers_of_ten": 3.1, "in_ωB97M-V": {"set_by": "the products' parting", "ΔH_kJ_per_mol": 276, "log10_of_the_prefactor_of_exp(−ΔH/RT)_per_s": 23.8}}, "400 °C": {"log10_of_the_rate_per_s": {"ωB97M-V": 2.3, "PBE0-D3(BJ)": 3.9, "r²SCAN-D4": 3.9, "ωB97M(2)": 1.2}, "spread_across_methods_in_powers_of_ten": 2.7, "in_ωB97M-V": {"set_by": "the products' parting", "ΔH_kJ_per_mol": 275, "log10_of_the_prefactor_of_exp(−ΔH/RT)_per_s": 23.7}}}, "species": [{"species": "Rh(iPr-amd)3", "name": "tris(N,N'-diisopropylacetamidinato)rhodium", "formula": "C24H51N6Rh", "spin": "singlet", "spins_tried": ["singlet", "triplet", "quintet"], "starts_relaxed": {"by the learned potential": 66, "by DFT, until clearly higher": 4}, "in_PBE0-D3(BJ)": {"bonds_to_the_centre": [{"ligand": "iPr-amd", "count": 3, "binds": "by 2 of its 2 possible donor atoms", "distances_Å": {"Rh–N": [2.066, 2.078]}, "sum_of_those_bonds'_orders": 0.89, "ligand's_intrinsic_charge_e": -0.33}], "angles_degrees": {"N–Rh–N": [63, 89, 105, 164]}, "centre's_charge_e": {"intrinsic": 0.97, "Bader": 1.21}, "dipole_moment_D": 0.06, "highest_filled_level_eV": -4.9, "orbital_gap_eV": 4.68, "zero_point_energy_kJ_per_mol": 1933.4, "entropy_at_298_K_J_per_mol_K": 939, "strongest_harmonic_infrared_bands_[cm⁻¹,km/mol]": [[1208, 208], [1604, 1103], [3009, 220], [3062, 259], [3120, 234]], "atoms_Å": "Rh 0.000 0.000 0.000; C -2.983 2.204 1.643; C -2.217 1.032 2.247; C -1.131 1.541 3.181; N -1.665 0.173 1.231; C -2.203 -0.945 0.784; C -3.520 -1.517 1.206; N -1.419 -1.497 -0.121; C -1.713 -2.716 -0.829; C -1.386 -2.588 -2.309; C -0.973 -3.908 -0.232; H -3.356 2.871 2.425; H -3.834 1.860 1.054; H -2.327 2.780 0.987; H -2.922 0.452 2.856; H -0.615 0.719 3.674; H -0.395 2.110 2.617; H -1.563 2.191 3.946; H -3.404 -2.551 1.536; H -4.217 -1.513 0.365; H -3.967 -0.946 2.015; H -2.789 -2.916 -0.744; H -1.957 -1.787 -2.775; H -1.606 -3.522 -2.830; H -0.328 -2.361 -2.432; H -1.257 -4.073 0.808; H 0.104 -3.731 -0.263; H -1.185 -4.821 -0.793; C 0.002 -2.136 3.064; C 1.326 -1.526 2.630; C 2.251 -2.612 2.094; N 1.126 -0.473 1.667; C 1.747 0.690 1.684; C 2.759 1.079 2.715; N 1.330 1.442 0.684; C 1.804 2.764 0.363; C 0.891 3.847 0.929; C 1.957 2.941 -1.139; H -0.512 -2.550 2.198; H -0.651 -1.391 3.516; H 0.171 -2.937 3.786; H 1.800 -1.094 3.521; H 3.238 -2.213 1.856; H 2.375 -3.415 2.824; H 1.832 -3.041 1.182; H 3.557 0.338 2.773; H 3.203 2.047 2.500; H 2.288 1.136 3.699; H 2.798 2.901 0.808; H 1.238 4.841 0.639; H -0.124 3.714 0.550; H 0.853 3.803 2.019; H 2.317 3.946 -1.367; H 0.996 2.795 -1.628; H 2.658 2.218 -1.553; C -1.647 2.862 -2.356; C -1.744 1.346 -2.485; C -3.064 0.854 -1.913; N -0.629 0.682 -1.859; C 0.459 0.251 -2.468; C 0.774 0.408 -3.922; N 1.261 -0.337 -1.602; C 2.545 -0.904 -1.925; C 2.471 -2.419 -2.078; C 3.589 -0.536 -0.882; H -0.757 3.246 -2.856; H -2.522 3.348 -2.795; H -1.592 3.144 -1.302; H -1.745 1.102 -3.555; H -3.102 1.058 -0.845; H -3.182 -0.219 -2.055; H -3.899 1.365 -2.396; H 1.010 -0.557 -4.373; H 1.644 1.055 -4.048; H -0.054 0.850 -4.469; H 2.875 -0.488 -2.886; H 1.790 -2.705 -2.882; H 3.455 -2.838 -2.300; H 2.108 -2.869 -1.153; H 4.554 -0.980 -1.137; H 3.280 -0.909 0.093; H 3.712 0.543 -0.804"}}, {"species": "Rh(iPr-amd)2", "name": "bis(N,N'-diisopropylacetamidinato)rhodium", "formula": "C16H34N4Rh", "spin": "doublet", "⟨S²⟩_in_ωB97M-V": 0.753, "spins_tried": ["doublet", "quartet"], "starts_relaxed": {"by the learned potential": 58, "by DFT, until clearly higher": 3}, "in_PBE0-D3(BJ)": {"bonds_to_the_centre": [{"ligand": "iPr-amd", "count": 2, "binds": "by 2 of its 2 possible donor atoms", "distances_Å": {"Rh–N": [2.02, 2.051]}, "sum_of_those_bonds'_orders": 1.02, "ligand's_intrinsic_charge_e": -0.31}], "angles_degrees": {"N–Rh–N": [64, 113, 119, 177]}, "centre's_charge_e": {"intrinsic": 0.61, "Bader": 0.82}, "centre's_intrinsic_spin_population": 0.8, "dipole_moment_D": 0.5, "highest_filled_level_eV": -5.03, "orbital_gap_eV": 3.47, "zero_point_energy_kJ_per_mol": 1285.9, "entropy_at_298_K_J_per_mol_K": 747, "strongest_harmonic_infrared_bands_[cm⁻¹,km/mol]": [[1252, 223], [1563, 338], [1586, 554], [3049, 172], [3130, 154]], "atoms_Å": "Rh 0.000 0.000 0.000; C 3.392 1.120 -1.176; C 2.645 1.878 -0.088; C 3.179 1.566 1.304; N 1.238 1.588 -0.158; C 0.259 2.456 -0.348; C 0.404 3.938 -0.512; N -0.896 1.808 -0.367; C -2.165 2.485 -0.477; C -2.838 2.593 0.885; C -3.054 1.795 -1.497; H 3.212 0.048 -1.088; H 4.468 1.299 -1.112; H 3.045 1.431 -2.163; H 2.805 2.947 -0.269; H 4.257 1.734 1.358; H 2.690 2.195 2.050; H 2.975 0.527 1.567; H -0.186 4.465 0.240; H 1.438 4.255 -0.414; H 0.044 4.253 -1.493; H -1.989 3.504 -0.842; H -3.814 3.078 0.806; H -2.976 1.602 1.319; H -2.220 3.170 1.576; H -3.275 0.775 -1.185; H -4.000 2.329 -1.611; H -2.559 1.747 -2.468; C 2.848 -3.044 -0.589; C 2.339 -2.165 0.550; C 2.597 -2.767 1.928; N 0.977 -1.720 0.365; C -0.124 -2.462 0.364; C -0.212 -3.948 0.537; N -1.169 -1.675 0.176; C -2.514 -2.180 0.049; C -3.473 -1.368 0.903; C -2.940 -2.212 -1.413; H 3.923 -3.209 -0.486; H 2.364 -4.021 -0.613; H 2.665 -2.556 -1.547; H 2.932 -1.251 0.510; H 2.240 -2.089 2.704; H 2.099 -3.728 2.067; H 3.668 -2.925 2.075; H -0.785 -4.195 1.434; H -0.721 -4.402 -0.315; H 0.769 -4.400 0.627; H -2.542 -3.209 0.426; H -4.486 -1.771 0.837; H -3.497 -0.331 0.572; H -3.160 -1.378 1.947; H -2.864 -1.216 -1.851; H -2.289 -2.873 -1.989; H -3.969 -2.562 -1.518"}}, {"species": "iPr-amd", "name": "the neutral radical of the N,N'-diisopropylacetamidinato ligand", "formula": "C8H17N2", "smiles": "CC([N]C(C)C)=NC(C)C", "spin": "doublet", "⟨S²⟩_in_ωB97M-V": 0.785}], "run_times": ["search over shapes, conformers and spins, with the learned potential OrbMol-v2, 3 runs (27 to 82 atoms): 97 to 3,142 s each on 4 vCPUs (AMD EPYC).", "PBE0-D3(BJ) relaxations and vibrations, in the DFT code (82 atoms): 222 s on one H200.", "single points in four functionals, with PBE0's charges and bond orders, in the DFT code (82 atoms): 143 s on one H200.", "PBE0-D3(BJ) relaxations and vibrations, in the DFT code (55 atoms): 1,876 s on 32 vCPUs (AMD EPYC).", "single points in four functionals, with PBE0's charges and bond orders, in the DFT code (55 atoms): 848 s on 32 vCPUs (AMD EPYC).", "PBE0-D3(BJ) relaxations and vibrations, in the DFT code (27 atoms): 157 s on 8 vCPUs (AMD EPYC).", "single points in four functionals, with PBE0's charges and bond orders, in the DFT code (27 atoms): 99 s on 8 vCPUs (AMD EPYC).", "PBE0 single points without and with spin–orbit coupling, in the DFT code (82 atoms): 108 s on 32 vCPUs (AMD EPYC).", "PBE0 single points without and with spin–orbit coupling, in the DFT code (55 atoms): 1,112 s on 16 vCPUs (AMD EPYC).", "PBE0 single points without and with spin–orbit coupling, in the DFT code (27 atoms): 185 s on 8 vCPUs (AMD EPYC).", "PBE0-D3(BJ) single points of the two unrelaxed fragments, in the DFT code (55 atoms): 58 s on 32 vCPUs (AMD EPYC)."]}